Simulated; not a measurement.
{"material": "amorphous Fe₇₉B₁₅C₆", "nominal_atomic_percent": {"B": 15.0, "C": 6.0, "Fe": 79.0}, "how_its_cells_were_made": "The learned potential PET-OMat-S 1.0 cooled 4 melts of about 100 atoms (starting temperature 2400 to 2600 K) at 67 to 72 K/ps, with its pressure corrected to DFT's, to 45% of their starting temperature, and then to 300 K in a few ps. VASP, in r²SCAN at one k-point, with collinear spin from a ferromagnetic start, then relaxed each glass's atoms and volume at 0 K. So fast a quench leaves more disorder than a real glass has, and the composition may really crystallise or unmix.", "cell": "Number 2 of 4. One cell's values scatter about the glass's.", "atoms_in_the_cell": {"B": 14, "C": 6, "Fe": 77}, "structure": {"method": "A learned potential's quench, relaxed in r²SCAN by VASP.", "cubic_cell_side_angstrom": 10.062, "positions_angstrom": {"B": [[7.82, 4.83, 0.22], [3.6, 4.54, 5.81], [2.59, 4.29, 1.79], [8.91, 7.4, 6.11], [6.02, 6.26, 6.85], [0.43, 2.62, 4.05], [0.35, 9.54, 7.71], [5.24, 2.25, 7.58], [1.0, 5.9, 8.65], [3.35, 7.28, 4.03], [4.31, 5.05, 9.14], [5.61, 4.41, 2.85], [7.85, 9.32, 1.02], [3.84, 8.96, 7.92]], "C": [[7.68, 3.73, 5.13], [0.86, 2.65, 9.91], [2.61, 1.59, 5.89], [6.83, 9.0, 3.81], [1.72, 8.41, 1.46], [9.4, 4.97, 3.23]], "Fe": [[3.24, 8.75, 10.0], [9.12, 5.89, 1.64], [5.64, 8.66, 6.84], [9.91, 1.39, 8.5], [9.75, 8.78, 1.89], [6.64, 5.78, 1.52], [4.34, 2.61, 5.2], [0.98, 9.47, 9.75], [4.49, 6.99, 8.16], [1.4, 8.2, 3.53], [9.05, 3.17, 0.04], [1.67, 3.62, 5.7], [0.7, 8.54, 5.85], [6.64, 0.34, 5.14], [9.58, 6.7, 4.2], [4.96, 8.66, 4.45], [6.04, 8.91, 9.43], [4.11, 2.73, 2.17], [2.74, 5.34, 7.51], [6.81, 0.76, 7.78], [6.64, 2.6, 6.23], [8.64, 9.45, 9.18], [7.54, 5.06, 3.57], [4.56, 0.65, 8.71], [0.28, 5.73, 6.66], [0.8, 4.74, 0.57], [1.3, 2.56, 1.74], [5.14, 6.51, 3.16], [4.46, 4.86, 1.19], [7.72, 7.64, 2.69], [2.72, 6.13, 9.8], [5.81, 4.71, 5.05], [3.59, 4.63, 3.7], [6.35, 5.58, 9.0], [0.64, 7.17, 0.25], [2.45, 6.45, 2.15], [8.81, 9.06, 4.42], [4.64, 0.71, 0.97], [2.39, 2.19, 3.87], [7.12, 1.13, 0.19], [9.52, 4.17, 4.91], [7.0, 7.33, 5.13], [7.84, 5.32, 6.44], [9.04, 5.34, 8.79], [4.95, 2.92, 9.58], [2.55, 10.06, 4.66], [8.58, 1.8, 4.85], [3.65, 8.58, 2.42], [9.56, 0.98, 0.98], [8.54, 9.58, 6.7], [3.16, 2.63, 7.5], [4.42, 6.43, 5.65], [7.14, 3.26, 8.61], [9.68, 7.59, 8.08], [4.42, 0.52, 6.28], [3.11, 8.2, 6.06], [6.72, 3.35, 1.27], [1.95, 6.07, 4.99], [6.47, 2.63, 3.67], [7.41, 7.5, 7.75], [4.9, 7.09, 0.56], [9.0, 3.16, 7.05], [2.76, 3.73, 9.85], [5.07, 4.36, 7.33], [7.89, 7.36, 0.13], [0.57, 1.19, 6.03], [2.39, 1.39, 9.74], [2.28, 0.22, 7.48], [5.96, 8.96, 1.87], [4.7, 0.76, 3.42], [1.15, 4.51, 3.2], [0.95, 3.67, 8.22], [8.95, 2.99, 2.52], [1.95, 7.82, 8.07], [0.25, 0.65, 3.45], [2.23, 0.34, 1.97], [7.65, 0.62, 2.7]]}}, "density": {"method": "The volume that VASP's r²SCAN gave after the learned potential's quench.", "known_error": "Against 31 measured amorphous metals it was 3% high on average, and its root-mean-square error in a change was 9%.", "g_per_cm3": 7.37}}